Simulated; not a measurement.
{"formula": "Yb2TeO6", "space_group": "P321", "property": "band gap", "method": {"name": "HSE06, without phonons or spin–orbit coupling", "program": "dft", "known_error": "We have no test on such magnets, and in our tests on 44 magnetic insulators of 3d metals HSE06 missed the measured gap by 0.7 eV on average."}, "notes": ["The least direct gap is taken within one spin.", "HSE06 with spin–orbit coupling isn't set up here for magnets.", "Spin–orbit coupling, which is left out, splits a partly filled f shell, and may change this gap markedly.", "The remaining notes are on the crystal's structure and ground state.", "A real form can lie above another if it is made at high pressure or temperature. DFT can also misrank two forms, as r²SCAN puts rutile above anatase, and hcp Co above bcc.", "r²SCAN binds trivalent Yb too weakly, by about 0.6 eV for each Yb atom beyond its usual error, and divalent YbCl₂ by 0.4, in our tests against measurement. It also puts Yb's filled 4f levels too high, which narrows the gap of a compound of divalent Yb or closes it.", "The ground state's band edges weren't searched for again with spin–orbit coupling, so its gap with that may be too wide. The ground state's two gaps alone don't show whether spin–orbit coupling has inverted the bands.", "r²SCAN can choose the wrong magnetic order, or give one to a crystal that really has none."], "caution": "The crystal's structure or ground state is in some doubt; see the notes after the results.", "structure": {"cell": {"a": 9.014, "c": 5.074}, "sites": [["Yb", "3e", 0.3765, 0, 0], ["Yb", "3f", 0.7141, 0, 0.5], ["Te", "1a", 0, 0, 0], ["Te", "2d", "1/3", "2/3", 0.499], ["O", "6g", 0.0799, 0.2013, 0.2135], ["O", "6g", 0.1316, 0.589, 0.2845], ["O", "6g", 0.2233, 0.463, 0.7149]], "relaxed_in": "r²SCAN", "starting_structure": "a calculated one from the Materials Project"}, "values": {"band_gap_eV": 4.6, "gap_type": "between opposite spins", "valence_top_at": "M", "conduction_bottom_at": "Γ", "least_direct_gap_eV": 4.66, "least_direct_gap_at": "M", "band_gap_with_spin_orbit_eV": null}, "ground_state": {"method": "r²SCAN", "program": "dft", "energy_above_hull_meV_per_atom": 6, "band_gap_eV": 0.66, "band_gap_with_spin_orbit_eV": 0.45, "magnetic_order": "ferromagnetic", "kind_of_order_is_decided_in_this_method": false}, "notes_on_the_results": {"notes": ["The valence top is in the majority spin, and the conduction bottom in the other.", "The remaining notes are on the crystal's structure and ground state.", "The crystal lies 6 meV per atom above another structure of this formula, one built by analogy with a form of Tm₂TeO₆, in space group P2_12_12_1.", "The magnetic order is undecided, since the lowest states are too close to rank with confidence."]}, "run_times": {"this_property": ["HSE06 single point with band energies (27 atoms, 36 k-points, bands at 5 k-points, spin-polarised): 20 min on 32 vCPUs (AMD EPYC)."]}}